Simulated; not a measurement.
{"material": "amorphous Ta₀.₇La₀.₃O₁.₆N₀.₄ on 4H-SiC", "family": "amorphous insulators on GaN and silicon carbide", "design": {"channel": "4H-SiC", "host": "Ta", "guest": "La", "share": 0.3, "nitrogen": 0.2}, "what": "one periodic stack of amorphous Ta₀.₇La₀.₃O₁.₆N₀.₄ and 4H-SiC(0001), with two interfaces", "formula": "La9Ta21C120H24N14O57Si120", "method": "Quenched from the melt with the learned potential PET-MAD, and partly relaxed in r²SCAN with the channel's inner planes held. The barriers use this stack's line-up, HSE06 edges for the channel, and dielectric-dependent PBE0 edges for the vibrating glass. The channel is two mirrored halves, whose backs are capped with hydrogen and face each other across a gap.", "check_against_measurements": {"summary": "Barriers for holes were compared with 18 photoemission values from three groups, mostly of simple oxides on GaN. A change of insulator within one group's values was 0.63 eV off, against 1.03 eV for predicting no change, but among the metal oxides alone it was hardly better than predicting no change. Barriers for electrons failed the same check (1.6 eV off, no better than no change), and oxynitrides, the interface's own dipole and the other properties are unchecked.", "properties": {"barrier for holes": {"bar": "missed, with an error in a change of 0.63 eV, where 0.5 was allowed and predicting no change gives 1.03", "least_change_taken_as_resolved": "0.65 eV"}}, "failed": {"barrier for electrons": "an error in a change of 1.63 eV, against a bar of 0.50 and 1.60 for predicting no change"}}, "known_limit": "Against 12 measured cases on GaN and SiC, ten of this method's conduction edges were within about 0.8 eV, as often high as low. MgO's was about 3 eV too low, and that of an oxide of Al and Ti 1.5 eV too high. So a change in the barrier for electrons between insulators was no better than predicting none.", "caveats": ["By our own rule, a cell is partly crystallised if its cations' strongest Bragg peak is over half a perfect crystal's. Glassy ones have 0.15 to 0.4 of it, and some lie between.", "The hybrid's gaps of these glasses can miss those of real films by about 2 eV either way. Silica's is 9.9 eV against a measured 8.9 (Afanas'ev and Stesmans, 2000), and MgO's barriers on GaN are 2.3 eV for holes and 0.1 for electrons, against a measured 1.2 and 2.8 (Supardan and colleagues, 2019)."], "quench_ps": 13.8, "partly_crystallised": false, "strongest_bragg_peak_of_the_cations": 0.319, "barriers_ev": {"electrons": 0.024, "holes": 1.092}, "r2scan_gap_at_one_k_point_ev": 2.335, "largest_force_left_ev_angstrom": 0.102, "structure_from_learned_potential": {"lattice_angstrom": [[9.228, 5.328, 0.0], [-9.228, 5.328, 0.0], [0.0, 0.0, 44.929]], "sites_fractional": [["Si", 0.9967, 0.5016, 0.6108], ["Si", 0.1708, 0.8359, 0.6113], ["Si", 0.0001, 0.0071, 0.6108], ["Si", 0.1648, 0.34, 0.6079], ["Si", 0.331, 0.6674, 0.6087], ["Si", 0.3327, 0.1688, 0.6137], ["Si", 0.4979, 0.5044, 0.61], ["Si", 0.6689, 0.8359, 0.6093], ["Si", 0.5031, 0.0036, 0.6094], ["Si", 0.6679, 0.3339, 0.6103], ["Si", 0.8254, 0.6646, 0.6099], ["Si", 0.835, 0.1706, 0.6097], ["C", 0.1646, 0.6678, 0.596], ["C", 0.3341, 0.0048, 0.597], ["C", 0.1686, 0.1709, 0.597], ["C", 0.3332, 0.5022, 0.5951], ["C", 0.5005, 0.8341, 0.596], ["C", 0.4988, 0.3351, 0.5984], ["C", 0.6638, 0.6676, 0.5951], ["C", 0.8339, 0.0035, 0.596], ["C", 0.6693, 0.1698, 0.5954], ["C", 0.8312, 0.502, 0.5959], ["C", 0.9987, 0.8355, 0.5985], ["C", 0.9977, 0.3364, 0.5951], ["Si", 0.166, 0.6668, 0.5541], ["Si", 0.3332, 0.0013, 0.5546], ["Si", 0.1675, 0.167, 0.5544], ["Si", 0.3335, 0.5004, 0.5534], ["Si", 0.5, 0.8334, 0.5539], ["Si", 0.4994, 0.3331, 0.5548], ["Si", 0.666, 0.6665, 0.5535], ["Si", 0.8335, 0.0007, 0.5539], ["Si", 0.6675, 0.1674, 0.5538], ["Si", 0.833, 0.5002, 0.554], ["Si", 0.9998, 0.8337, 0.5549], ["Si", 0.9992, 0.3339, 0.5536], ["C", 0.1667, 0.5, 0.54], ["C", 0.3333, 0.8333, 0.54], ["C", 0.1667, 1.0, 0.54], ["C", 0.3333, 0.3333, 0.54], ["C", 0.5, 0.6667, 0.54], ["C", 0.5, 0.1667, 0.54], ["C", 0.6667, 0.5, 0.54], ["C", 0.8333, 0.8333, 0.54], ["C", 0.6667, 1.0, 0.54], ["C", 0.8333, 0.3333, 0.54], ["C", 0.0, 0.6667, 0.54], ["C", 0.0, 0.1667, 0.54], ["Si", 0.1667, 0.5, 0.4979], ["Si", 0.3333, 0.8333, 0.4979], ["Si", 0.1667, 1.0, 0.4979], ["Si", 0.3333, 0.3333, 0.4979], ["Si", 0.5, 0.6667, 0.4979], ["Si", 0.5, 0.1667, 0.4979], ["Si", 0.6667, 0.5, 0.4979], ["Si", 0.8333, 0.8333, 0.4979], ["Si", 0.6667, 1.0, 0.4979], ["Si", 0.8333, 0.3333, 0.4979], ["Si", 0.0, 0.6667, 0.4979], ["Si", 0.0, 0.1667, 0.4979], ["C", 0.1667, 0.6667, 0.4838], ["C", 0.3333, 0.0, 0.4838], ["C", 0.1667, 0.1667, 0.4838], ["C", 0.3333, 0.5, 0.4838], ["C", 0.5, 0.8333, 0.4838], ["C", 0.5, 0.3333, 0.4838], ["C", 0.6667, 0.6667, 0.4838], ["C", 0.8333, 0.0, 0.4838], ["C", 0.6667, 0.1667, 0.4838], ["C", 0.8333, 0.5, 0.4838], ["C", 0.0, 0.8333, 0.4838], ["C", 0.0, 0.3333, 0.4838], ["Si", 0.1667, 0.6667, 0.4418], ["Si", 0.3333, 0.0, 0.4418], ["Si", 0.1667, 0.1667, 0.4418], ["Si", 0.3333, 0.5, 0.4418], ["Si", 0.5, 0.8333, 0.4418], ["Si", 0.5, 0.3333, 0.4418], ["Si", 0.6667, 0.6667, 0.4418], ["Si", 0.8333, 0.0, 0.4418], ["Si", 0.6667, 0.1667, 0.4418], ["Si", 0.8333, 0.5, 0.4418], ["Si", 0.0, 0.8333, 0.4418], ["Si", 0.0, 0.3333, 0.4418], ["C", 1.0, 0.5, 0.4279], ["C", 0.1667, 0.8333, 0.4279], ["C", 0.0, 0.0, 0.4279], ["C", 0.1667, 0.3333, 0.4279], ["C", 0.3333, 0.6667, 0.4279], ["C", 0.3333, 0.1667, 0.4279], ["C", 0.5, 0.5, 0.4279], ["C", 0.6667, 0.8333, 0.4279], ["C", 0.5, 1.0, 0.4279], ["C", 0.6667, 0.3333, 0.4279], ["C", 0.8333, 0.6667, 0.4279], ["C", 0.8333, 0.1667, 0.4279], ["Si", 1.0, 0.5, 0.3858], ["Si", 0.1667, 0.8333, 0.3858], ["Si", 0.0, 0.0, 0.3858], ["Si", 0.1667, 0.3333, 0.3858], ["Si", 0.3333, 0.6667, 0.3858], ["Si", 0.3333, 0.1667, 0.3858], ["Si", 0.5, 0.5, 0.3858], ["Si", 0.6667, 0.8333, 0.3858], ["Si", 0.5, 1.0, 0.3858], ["Si", 0.6667, 0.3333, 0.3858], ["Si", 0.8333, 0.6667, 0.3858], ["Si", 0.8333, 0.1667, 0.3858], ["C", 0.1667, 0.6667, 0.3717], ["C", 0.3333, 0.0, 0.3717], ["C", 0.1667, 0.1667, 0.3717], ["C", 0.3333, 0.5, 0.3717], ["C", 0.5, 0.8333, 0.3717], ["C", 0.5, 0.3333, 0.3717], ["C", 0.6667, 0.6667, 0.3717], ["C", 0.8333, 0.0, 0.3717], ["C", 0.6667, 0.1667, 0.3717], ["C", 0.8333, 0.5, 0.3717], ["C", 0.0, 0.8333, 0.3717], ["C", 0.0, 0.3333, 0.3717], ["H", 0.1667, 0.6667, 0.3479], ["H", 0.3333, 0.0, 0.3479], ["H", 0.1667, 0.1667, 0.3479], ["H", 0.3333, 0.5, 0.3479], ["H", 0.5, 0.8333, 0.3479], ["H", 0.5, 0.3333, 0.3479], ["H", 0.6667, 0.6667, 0.3479], ["H", 0.8333, 0.0, 0.3479], ["H", 0.6667, 0.1667, 0.3479], ["H", 0.8333, 0.5, 0.3479], ["H", 0.0, 0.8333, 0.3479], ["H", 0.0, 0.3333, 0.3479], ["Si", 0.9971, 0.4994, 0.9996], ["Si", 0.165, 0.8336, 0.998], ["Si", 0.9991, 0.0015, 0.0007], ["Si", 0.1661, 0.3389, 0.001], ["Si", 0.3343, 0.6694, 0.0004], ["Si", 0.3358, 0.1686, 0.0006], ["Si", 0.4972, 0.504, 0.9999], ["Si", 0.6682, 0.8358, 0.9982], ["Si", 0.5059, 0.0017, 0.9979], ["Si", 0.6672, 0.3341, 0.9998], ["Si", 0.8326, 0.6684, 0.9996], ["Si", 0.8368, 0.1698, 0.0004], ["C", 0.1654, 0.668, 0.0127], ["C", 0.3352, 0.9998, 0.0122], ["C", 0.1677, 0.1695, 0.0137], ["C", 0.3328, 0.5028, 0.0148], ["C", 0.5018, 0.8351, 0.0132], ["C", 0.5003, 0.3366, 0.0136], ["C", 0.6664, 0.6684, 0.013], ["C", 0.8332, 0.0014, 0.0139], ["C", 0.6684, 0.1677, 0.0135], ["C", 0.8331, 0.5024, 0.0136], ["C", 0.0001, 0.8344, 0.0137], ["C", 0.9998, 0.3359, 0.0147], ["Si", 0.1663, 0.6671, 0.0556], ["Si", 0.3337, 0.9995, 0.0553], ["Si", 0.1668, 0.1671, 0.0561], ["Si", 0.3334, 0.5006, 0.0564], ["Si", 0.5006, 0.8339, 0.0556], ["Si", 0.5, 0.334, 0.0559], ["Si", 0.6666, 0.6671, 0.0556], ["Si", 0.8329, 1.0, 0.056], ["Si", 0.6668, 0.1664, 0.0557], ["Si", 0.8334, 0.5006, 0.0558], ["Si", 0.0001, 0.8333, 0.0559], ["Si", 0.9998, 0.3338, 0.0564], ["C", 0.1667, 0.5, 0.0699], ["C", 0.3333, 0.8333, 0.0699], ["C", 0.1667, 1.0, 0.0699], ["C", 0.3333, 0.3333, 0.0699], ["C", 0.5, 0.6667, 0.0699], ["C", 0.5, 0.1667, 0.0699], ["C", 0.6667, 0.5, 0.0699], ["C", 0.8333, 0.8333, 0.0699], ["C", 0.6667, 1.0, 0.0699], ["C", 0.8333, 0.3333, 0.0699], ["C", 0.0, 0.6667, 0.0699], ["C", 0.0, 0.1667, 0.0699], ["Si", 0.1667, 0.5, 0.1121], ["Si", 0.3333, 0.8333, 0.1121], ["Si", 0.1667, 1.0, 0.1121], ["Si", 0.3333, 0.3333, 0.1121], ["Si", 0.5, 0.6667, 0.1121], ["Si", 0.5, 0.1667, 0.1121], ["Si", 0.6667, 0.5, 0.1121], ["Si", 0.8333, 0.8333, 0.1121], ["Si", 0.6667, 1.0, 0.1121], ["Si", 0.8333, 0.3333, 0.1121], ["Si", 0.0, 0.6667, 0.1121], ["Si", 0.0, 0.1667, 0.1121], ["C", 0.1667, 0.6667, 0.1261], ["C", 0.3333, 0.0, 0.1261], ["C", 0.1667, 0.1667, 0.1261], ["C", 0.3333, 0.5, 0.1261], ["C", 0.5, 0.8333, 0.1261], ["C", 0.5, 0.3333, 0.1261], ["C", 0.6667, 0.6667, 0.1261], ["C", 0.8333, 0.0, 0.1261], ["C", 0.6667, 0.1667, 0.1261], ["C", 0.8333, 0.5, 0.1261], ["C", 0.0, 0.8333, 0.1261], ["C", 0.0, 0.3333, 0.1261], ["Si", 0.1667, 0.6667, 0.1681], ["Si", 0.3333, 0.0, 0.1681], ["Si", 0.1667, 0.1667, 0.1681], ["Si", 0.3333, 0.5, 0.1681], ["Si", 0.5, 0.8333, 0.1681], ["Si", 0.5, 0.3333, 0.1681], ["Si", 0.6667, 0.6667, 0.1681], ["Si", 0.8333, 0.0, 0.1681], ["Si", 0.6667, 0.1667, 0.1681], ["Si", 0.8333, 0.5, 0.1681], ["Si", 0.0, 0.8333, 0.1681], ["Si", 0.0, 0.3333, 0.1681], ["C", 1.0, 0.5, 0.182], ["C", 0.1667, 0.8333, 0.182], ["C", 0.0, 0.0, 0.182], ["C", 0.1667, 0.3333, 0.182], ["C", 0.3333, 0.6667, 0.182], ["C", 0.3333, 0.1667, 0.182], ["C", 0.5, 0.5, 0.182], ["C", 0.6667, 0.8333, 0.182], ["C", 0.5, 1.0, 0.182], ["C", 0.6667, 0.3333, 0.182], ["C", 0.8333, 0.6667, 0.182], ["C", 0.8333, 0.1667, 0.182], ["Si", 1.0, 0.5, 0.2242], ["Si", 0.1667, 0.8333, 0.2242], ["Si", 0.0, 0.0, 0.2242], ["Si", 0.1667, 0.3333, 0.2242], ["Si", 0.3333, 0.6667, 0.2242], ["Si", 0.3333, 0.1667, 0.2242], ["Si", 0.5, 0.5, 0.2242], ["Si", 0.6667, 0.8333, 0.2242], ["Si", 0.5, 1.0, 0.2242], ["Si", 0.6667, 0.3333, 0.2242], ["Si", 0.8333, 0.6667, 0.2242], ["Si", 0.8333, 0.1667, 0.2242], ["C", 0.1667, 0.6667, 0.2382], ["C", 0.3333, 0.0, 0.2382], ["C", 0.1667, 0.1667, 0.2382], ["C", 0.3333, 0.5, 0.2382], ["C", 0.5, 0.8333, 0.2382], ["C", 0.5, 0.3333, 0.2382], ["C", 0.6667, 0.6667, 0.2382], ["C", 0.8333, 0.0, 0.2382], ["C", 0.6667, 0.1667, 0.2382], ["C", 0.8333, 0.5, 0.2382], ["C", 0.0, 0.8333, 0.2382], ["C", 0.0, 0.3333, 0.2382], ["H", 0.1667, 0.6667, 0.262], ["H", 0.3333, 0.0, 0.262], ["H", 0.1667, 0.1667, 0.262], ["H", 0.3333, 0.5, 0.262], ["H", 0.5, 0.8333, 0.262], ["H", 0.5, 0.3333, 0.262], ["H", 0.6667, 0.6667, 0.262], ["H", 0.8333, 0.0, 0.262], ["H", 0.6667, 0.1667, 0.262], ["H", 0.8333, 0.5, 0.262], ["H", 0.0, 0.8333, 0.262], ["H", 0.0, 0.3333, 0.262], ["O", 0.4652, 0.3495, 0.7825], ["N", 0.1508, 0.8281, 0.9588], ["O", 0.3235, 0.6537, 0.6449], ["Ta", 0.233, 0.9022, 0.8398], ["Ta", 0.9824, 0.3452, 0.9344], ["O", 0.1792, 0.1109, 0.7794], ["O", 0.3266, 0.1702, 0.6512], ["N", 0.587, 0.9164, 0.8689], ["O", 0.3337, 0.6589, 0.9638], ["O", 0.7704, 0.9524, 0.8057], ["N", 0.1533, 0.0287, 0.9115], ["O", 0.1313, 0.0025, 0.8475], ["O", 0.3336, 0.1701, 0.9632], ["Ta", 0.9977, 0.836, 0.94], ["O", 0.5052, 0.7285, 0.6871], ["N", 0.1636, 0.3465, 0.9624], ["O", 0.9212, 0.9151, 0.7567], ["O", 0.4071, 0.0736, 0.8303], ["Ta", 0.8554, 0.7265, 0.7416], ["Ta", 0.2861, 0.1556, 0.6947], ["O", 0.6542, 0.2384, 0.7769], ["Ta", 0.6554, 0.6832, 0.6741], ["O", 0.3326, 0.3512, 0.9185], ["O", 0.8523, 0.1811, 0.6469], ["O", 0.3497, 0.8216, 0.7412], ["Ta", 0.3222, 0.5145, 0.9366], ["N", 0.7144, 0.7146, 0.8526], ["O", 0.2076, 0.5706, 0.6999], ["Ta", 0.0912, 0.1103, 0.8762], ["O", 0.1895, 0.5707, 0.7788], ["O", 0.0732, 0.4643, 0.8306], ["La", 0.4174, 0.8956, 0.686], ["La", 0.5911, 0.4101, 0.9273], ["La", 0.6508, 0.2401, 0.8615], ["N", 0.8061, 0.748, 0.7022], ["N", 0.8888, 0.0171, 0.8721], ["O", 0.9386, 0.2603, 0.698], ["O", 0.5456, 0.9527, 0.7834], ["O", 0.4485, 0.6235, 0.7658], ["O", 0.0319, 0.1955, 0.9151], ["O", 0.9188, 0.7485, 0.9013], ["O", 0.7962, 0.6511, 0.6465], ["O", 0.6778, 0.8463, 0.9622], ["O", 0.1826, 0.8336, 0.6472], ["Ta", 0.738, 0.8987, 0.8465], ["O", 0.98, 0.496, 0.6467], ["O", 0.2615, 0.9781, 0.7034], ["O", 0.4362, 0.6543, 0.9041], ["Ta", 0.0395, 0.1976, 0.6737], ["O", 0.2458, 0.3299, 0.6881], ["La", 0.7454, 0.0028, 0.9248], ["Ta", 0.3792, 0.7598, 0.7757], ["O", 0.4943, 0.5234, 0.647], ["O", 0.1897, 0.2835, 0.8559], ["O", 0.3896, 0.6503, 0.8329], ["O", 0.0072, 0.6954, 0.7321], ["N", 0.0057, 0.0037, 0.9619], ["O", 0.1536, 0.4908, 0.9148], ["O", 0.8241, 0.2638, 0.909], ["O", 0.9829, 0.4791, 0.9631], ["Ta", 0.0608, 0.6054, 0.8095], ["O", 0.006, 0.0398, 0.6471], ["O", 0.5016, 0.1885, 0.9014], ["N", 0.2459, 0.8134, 0.8027], ["O", 0.5176, 0.0017, 0.9615], ["O", 0.4941, 0.5198, 0.7055], ["O", 0.158, 0.3575, 0.6444], ["Ta", 0.8391, 0.6449, 0.8643], ["O", 0.7041, 0.456, 0.8282], ["O", 0.7437, 0.4672, 0.8851], ["O", 0.4816, 0.5105, 0.9633], ["La", 0.9975, 0.6813, 0.6786], ["N", 0.6775, 0.5637, 0.7571], ["Ta", 0.4512, 0.4572, 0.7474], ["La", 0.3604, 0.9817, 0.9251], ["O", 0.8395, 0.6812, 0.9624], ["O", 0.409, 0.2538, 0.7269], ["La", 0.3891, 0.0917, 0.7733], ["Ta", 0.77, 0.2759, 0.6774], ["Ta", 0.7515, 0.1113, 0.7899], ["O", 0.6657, 0.3337, 0.9642], ["O", 0.8536, 0.1791, 0.9636], ["Ta", 0.0568, 0.1234, 0.752], ["O", 0.69, 0.831, 0.6455], ["N", 0.9303, 0.1965, 0.7661], ["O", 0.2902, 0.8236, 0.8736], ["O", 0.8411, 0.4376, 0.7021], ["La", 0.2334, 0.4005, 0.8115], ["Ta", 0.4135, 0.7395, 0.8692], ["Ta", 0.1745, 0.1741, 0.9411], ["O", 0.2355, 0.3516, 0.7513], ["La", 0.0197, 0.4502, 0.7388], ["O", 0.7857, 0.1964, 0.8258], ["Ta", 0.3302, 0.5355, 0.6775], ["Ta", 0.6992, 0.4343, 0.7871], ["N", 0.9049, 0.5224, 0.7811], ["O", 0.6751, 0.3223, 0.6465], ["N", 0.0825, 0.0988, 0.7078], ["O", 0.6238, 0.1347, 0.6988], ["O", 0.5185, 0.0082, 0.6446], ["N", 0.015, 0.7081, 0.8406]]}, "structure_after_r2scan": {"lattice_angstrom": [[9.228, 5.328, 0.0], [-9.228, 5.328, 0.0], [0.0, 0.0, 44.929]], "sites_fractional": [["Si", 0.9971, 0.4981, 0.6102], ["Si", 0.1702, 0.8329, 0.6116], ["Si", 0.9993, 0.004, 0.6104], ["Si", 0.1639, 0.3364, 0.6082], ["Si", 0.3298, 0.6642, 0.609], ["Si", 0.3329, 0.1657, 0.6122], ["Si", 0.4975, 0.501, 0.61], ["Si", 0.6693, 0.8335, 0.6102], ["Si", 0.5046, 0.0022, 0.61], ["Si", 0.6676, 0.3308, 0.6108], ["Si", 0.8236, 0.6616, 0.6094], ["Si", 0.8339, 0.1673, 0.6095], ["C", 0.1648, 0.666, 0.5959], ["C", 0.3344, 0.0014, 0.5971], ["C", 0.1681, 0.1684, 0.5968], ["C", 0.3324, 0.4993, 0.5954], ["C", 0.5002, 0.832, 0.5967], ["C", 0.4996, 0.333, 0.5981], ["C", 0.6625, 0.6656, 0.5951], ["C", 0.8331, 0.0006, 0.596], ["C", 0.6687, 0.1676, 0.5955], ["C", 0.8306, 0.4991, 0.596], ["C", 0.9984, 0.833, 0.5987], ["C", 0.9978, 0.3329, 0.595], ["Si", 0.1662, 0.6666, 0.5541], ["Si", 0.3334, 0.0003, 0.5546], ["Si", 0.1672, 0.1668, 0.5542], ["Si", 0.3333, 0.4999, 0.5535], ["Si", 0.5001, 0.833, 0.5543], ["Si", 0.4999, 0.333, 0.5547], ["Si", 0.6655, 0.6662, 0.5536], ["Si", 0.8331, 0.0, 0.5539], ["Si", 0.6674, 0.1671, 0.5538], ["Si", 0.8326, 0.4995, 0.5541], ["Si", 0.9998, 0.8332, 0.5549], ["Si", 0.9992, 0.3333, 0.5536], ["C", 0.1667, 0.5, 0.54], ["C", 0.3333, 0.8333, 0.54], ["C", 0.1667, 1.0, 0.54], ["C", 0.3333, 0.3333, 0.54], ["C", 0.5, 0.6667, 0.54], ["C", 0.5, 0.1667, 0.54], ["C", 0.6667, 0.5, 0.54], ["C", 0.8333, 0.8333, 0.54], ["C", 0.6667, 1.0, 0.54], ["C", 0.8333, 0.3333, 0.54], ["C", 0.0, 0.6667, 0.54], ["C", 0.0, 0.1667, 0.54], ["Si", 0.1667, 0.5, 0.4979], ["Si", 0.3333, 0.8333, 0.4979], ["Si", 0.1667, 1.0, 0.4979], ["Si", 0.3333, 0.3333, 0.4979], ["Si", 0.5, 0.6667, 0.4979], ["Si", 0.5, 0.1667, 0.4979], ["Si", 0.6667, 0.5, 0.4979], ["Si", 0.8333, 0.8333, 0.4979], ["Si", 0.6667, 1.0, 0.4979], ["Si", 0.8333, 0.3333, 0.4979], ["Si", 0.0, 0.6667, 0.4979], ["Si", 0.0, 0.1667, 0.4979], ["C", 0.1667, 0.6667, 0.4838], ["C", 0.3333, 0.0, 0.4838], ["C", 0.1667, 0.1667, 0.4838], ["C", 0.3333, 0.5, 0.4838], ["C", 0.5, 0.8333, 0.4838], ["C", 0.5, 0.3333, 0.4838], ["C", 0.6667, 0.6667, 0.4838], ["C", 0.8333, 0.0, 0.4838], ["C", 0.6667, 0.1667, 0.4838], ["C", 0.8333, 0.5, 0.4838], ["C", 0.0, 0.8333, 0.4838], ["C", 0.0, 0.3333, 0.4838], ["Si", 0.1667, 0.6667, 0.4418], ["Si", 0.3333, 0.0, 0.4418], ["Si", 0.1667, 0.1667, 0.4418], ["Si", 0.3333, 0.5, 0.4418], ["Si", 0.5, 0.8333, 0.4418], ["Si", 0.5, 0.3333, 0.4418], ["Si", 0.6667, 0.6667, 0.4418], ["Si", 0.8333, 0.0, 0.4418], ["Si", 0.6667, 0.1667, 0.4418], ["Si", 0.8333, 0.5, 0.4418], ["Si", 0.0, 0.8333, 0.4418], ["Si", 0.0, 0.3333, 0.4418], ["C", 1.0, 0.5, 0.4279], ["C", 0.1667, 0.8333, 0.4279], ["C", 0.0, 0.0, 0.4279], ["C", 0.1667, 0.3333, 0.4279], ["C", 0.3333, 0.6667, 0.4279], ["C", 0.3333, 0.1667, 0.4279], ["C", 0.5, 0.5, 0.4279], ["C", 0.6667, 0.8333, 0.4279], ["C", 0.5, 1.0, 0.4279], ["C", 0.6667, 0.3333, 0.4279], ["C", 0.8333, 0.6667, 0.4279], ["C", 0.8333, 0.1667, 0.4279], ["Si", 1.0, 0.5, 0.3858], ["Si", 0.1667, 0.8333, 0.3858], ["Si", 0.0, 0.0, 0.3858], ["Si", 0.1667, 0.3333, 0.3858], ["Si", 0.3333, 0.6667, 0.3858], ["Si", 0.3333, 0.1667, 0.3858], ["Si", 0.5, 0.5, 0.3858], ["Si", 0.6667, 0.8333, 0.3858], ["Si", 0.5, 1.0, 0.3858], ["Si", 0.6667, 0.3333, 0.3858], ["Si", 0.8333, 0.6667, 0.3858], ["Si", 0.8333, 0.1667, 0.3858], ["C", 0.1667, 0.6667, 0.3717], ["C", 0.3333, 0.0, 0.3717], ["C", 0.1667, 0.1667, 0.3717], ["C", 0.3333, 0.5, 0.3717], ["C", 0.5, 0.8333, 0.3717], ["C", 0.5, 0.3333, 0.3717], ["C", 0.6667, 0.6667, 0.3717], ["C", 0.8333, 0.0, 0.3717], ["C", 0.6667, 0.1667, 0.3717], ["C", 0.8333, 0.5, 0.3717], ["C", 0.0, 0.8333, 0.3717], ["C", 0.0, 0.3333, 0.3717], ["H", 0.1667, 0.6667, 0.3479], ["H", 0.3333, 0.0, 0.3479], ["H", 0.1667, 0.1667, 0.3479], ["H", 0.3333, 0.5, 0.3479], ["H", 0.5, 0.8333, 0.3479], ["H", 0.5, 0.3333, 0.3479], ["H", 0.6667, 0.6667, 0.3479], ["H", 0.8333, 0.0, 0.3479], ["H", 0.6667, 0.1667, 0.3479], ["H", 0.8333, 0.5, 0.3479], ["H", 0.0, 0.8333, 0.3479], ["H", 0.0, 0.3333, 0.3479], ["Si", 0.9972, 0.4967, 0.9996], ["Si", 0.1666, 0.832, 0.9986], ["Si", 0.9985, 0.9986, 0.0005], ["Si", 0.1658, 0.3357, 0.0009], ["Si", 0.3347, 0.6668, 0.0003], ["Si", 0.3365, 0.1666, 0.0008], ["Si", 0.4981, 0.5013, 0.9999], ["Si", 0.6677, 0.834, 0.9983], ["Si", 0.5044, 0.9996, 0.9984], ["Si", 0.6675, 0.333, 0.9998], ["Si", 0.8332, 0.6668, 0.9999], ["Si", 0.8364, 0.1672, 0.0003], ["C", 0.1658, 0.6653, 0.0127], ["C", 0.3352, 0.9986, 0.0129], ["C", 0.1676, 0.1671, 0.0136], ["C", 0.3331, 0.5004, 0.0146], ["C", 0.5012, 0.833, 0.0134], ["C", 0.5006, 0.3347, 0.0137], ["C", 0.6666, 0.6667, 0.0131], ["C", 0.8331, 0.9995, 0.0139], ["C", 0.6686, 0.1664, 0.0134], ["C", 0.8338, 0.501, 0.0136], ["C", 0.0006, 0.8327, 0.014], ["C", 0.9997, 0.3336, 0.0147], ["Si", 0.1662, 0.6664, 0.0555], ["Si", 0.3336, 0.9993, 0.0555], ["Si", 0.1666, 0.1667, 0.056], ["Si", 0.3333, 0.5, 0.0563], ["Si", 0.5005, 0.8334, 0.0555], ["Si", 0.5001, 0.3338, 0.0559], ["Si", 0.6665, 0.6667, 0.0556], ["Si", 0.8329, 0.9996, 0.0559], ["Si", 0.6669, 0.1663, 0.0556], ["Si", 0.8335, 0.5003, 0.0558], ["Si", 0.0001, 0.8331, 0.0559], ["Si", 0.9998, 0.3334, 0.0563], ["C", 0.1667, 0.5, 0.0699], ["C", 0.3333, 0.8333, 0.0699], ["C", 0.1667, 1.0, 0.0699], ["C", 0.3333, 0.3333, 0.0699], ["C", 0.5, 0.6667, 0.0699], ["C", 0.5, 0.1667, 0.0699], ["C", 0.6667, 0.5, 0.0699], ["C", 0.8333, 0.8333, 0.0699], ["C", 0.6667, 1.0, 0.0699], ["C", 0.8333, 0.3333, 0.0699], ["C", 0.0, 0.6667, 0.0699], ["C", 0.0, 0.1667, 0.0699], ["Si", 0.1667, 0.5, 0.1121], ["Si", 0.3333, 0.8333, 0.1121], ["Si", 0.1667, 1.0, 0.1121], ["Si", 0.3333, 0.3333, 0.1121], ["Si", 0.5, 0.6667, 0.1121], ["Si", 0.5, 0.1667, 0.1121], ["Si", 0.6667, 0.5, 0.1121], ["Si", 0.8333, 0.8333, 0.1121], ["Si", 0.6667, 1.0, 0.1121], ["Si", 0.8333, 0.3333, 0.1121], ["Si", 0.0, 0.6667, 0.1121], ["Si", 0.0, 0.1667, 0.1121], ["C", 0.1667, 0.6667, 0.1261], ["C", 0.3333, 0.0, 0.1261], ["C", 0.1667, 0.1667, 0.1261], ["C", 0.3333, 0.5, 0.1261], ["C", 0.5, 0.8333, 0.1261], ["C", 0.5, 0.3333, 0.1261], ["C", 0.6667, 0.6667, 0.1261], ["C", 0.8333, 0.0, 0.1261], ["C", 0.6667, 0.1667, 0.1261], ["C", 0.8333, 0.5, 0.1261], ["C", 0.0, 0.8333, 0.1261], ["C", 0.0, 0.3333, 0.1261], ["Si", 0.1667, 0.6667, 0.1681], ["Si", 0.3333, 0.0, 0.1681], ["Si", 0.1667, 0.1667, 0.1681], ["Si", 0.3333, 0.5, 0.1681], ["Si", 0.5, 0.8333, 0.1681], ["Si", 0.5, 0.3333, 0.1681], ["Si", 0.6667, 0.6667, 0.1681], ["Si", 0.8333, 0.0, 0.1681], ["Si", 0.6667, 0.1667, 0.1681], ["Si", 0.8333, 0.5, 0.1681], ["Si", 0.0, 0.8333, 0.1681], ["Si", 0.0, 0.3333, 0.1681], ["C", 1.0, 0.5, 0.182], ["C", 0.1667, 0.8333, 0.182], ["C", 0.0, 0.0, 0.182], ["C", 0.1667, 0.3333, 0.182], ["C", 0.3333, 0.6667, 0.182], ["C", 0.3333, 0.1667, 0.182], ["C", 0.5, 0.5, 0.182], ["C", 0.6667, 0.8333, 0.182], ["C", 0.5, 1.0, 0.182], ["C", 0.6667, 0.3333, 0.182], ["C", 0.8333, 0.6667, 0.182], ["C", 0.8333, 0.1667, 0.182], ["Si", 1.0, 0.5, 0.2242], ["Si", 0.1667, 0.8333, 0.2242], ["Si", 0.0, 0.0, 0.2242], ["Si", 0.1667, 0.3333, 0.2242], ["Si", 0.3333, 0.6667, 0.2242], ["Si", 0.3333, 0.1667, 0.2242], ["Si", 0.5, 0.5, 0.2242], ["Si", 0.6667, 0.8333, 0.2242], ["Si", 0.5, 1.0, 0.2242], ["Si", 0.6667, 0.3333, 0.2242], ["Si", 0.8333, 0.6667, 0.2242], ["Si", 0.8333, 0.1667, 0.2242], ["C", 0.1667, 0.6667, 0.2382], ["C", 0.3333, 0.0, 0.2382], ["C", 0.1667, 0.1667, 0.2382], ["C", 0.3333, 0.5, 0.2382], ["C", 0.5, 0.8333, 0.2382], ["C", 0.5, 0.3333, 0.2382], ["C", 0.6667, 0.6667, 0.2382], ["C", 0.8333, 0.0, 0.2382], ["C", 0.6667, 0.1667, 0.2382], ["C", 0.8333, 0.5, 0.2382], ["C", 0.0, 0.8333, 0.2382], ["C", 0.0, 0.3333, 0.2382], ["H", 0.1667, 0.6667, 0.262], ["H", 0.3333, 0.0, 0.262], ["H", 0.1667, 0.1667, 0.262], ["H", 0.3333, 0.5, 0.262], ["H", 0.5, 0.8333, 0.262], ["H", 0.5, 0.3333, 0.262], ["H", 0.6667, 0.6667, 0.262], ["H", 0.8333, 0.0, 0.262], ["H", 0.6667, 0.1667, 0.262], ["H", 0.8333, 0.5, 0.262], ["H", 0.0, 0.8333, 0.262], ["H", 0.0, 0.3333, 0.262], ["O", 0.4812, 0.3105, 0.7772], ["N", 0.1557, 0.8279, 0.9597], ["O", 0.3196, 0.6479, 0.6454], ["Ta", 0.2542, 0.9001, 0.8392], ["Ta", 0.9865, 0.3402, 0.9346], ["O", 0.2042, 0.0589, 0.7696], ["O", 0.3277, 0.1637, 0.6496], ["N", 0.5924, 0.8954, 0.8689], ["O", 0.3354, 0.6544, 0.9637], ["O", 0.7649, 0.9143, 0.804], ["N", 0.1575, 0.0225, 0.9119], ["O", 0.1586, 0.0082, 0.8474], ["O", 0.3348, 0.1673, 0.9636], ["Ta", 0.0035, 0.8329, 0.9404], ["O", 0.5002, 0.7194, 0.6864], ["N", 0.1624, 0.3396, 0.9621], ["O", 0.9254, 0.8872, 0.756], ["O", 0.437, 0.0554, 0.8364], ["Ta", 0.8632, 0.6979, 0.7434], ["Ta", 0.2898, 0.1514, 0.692], ["O", 0.7001, 0.2358, 0.7727], ["Ta", 0.6526, 0.6736, 0.6743], ["O", 0.3326, 0.343, 0.9182], ["O", 0.8458, 0.1719, 0.6468], ["O", 0.3555, 0.8101, 0.739], ["Ta", 0.3259, 0.5102, 0.9367], ["N", 0.7138, 0.694, 0.8535], ["O", 0.1979, 0.5479, 0.7001], ["Ta", 0.0972, 0.1019, 0.8754], ["O", 0.1778, 0.5625, 0.7756], ["O", 0.0405, 0.4503, 0.825], ["La", 0.3947, 0.8686, 0.6826], ["La", 0.5898, 0.399, 0.9259], ["La", 0.6691, 0.2264, 0.8621], ["N", 0.7924, 0.711, 0.7039], ["N", 0.8954, 0.9925, 0.8718], ["O", 0.9172, 0.2291, 0.6988], ["O", 0.5516, 0.937, 0.78], ["O", 0.4376, 0.5992, 0.7667], ["O", 0.0337, 0.1874, 0.9144], ["O", 0.9289, 0.7413, 0.9016], ["O", 0.7891, 0.6431, 0.6458], ["O", 0.6763, 0.8428, 0.9622], ["O", 0.1809, 0.8292, 0.6478], ["Ta", 0.7417, 0.8793, 0.8458], ["O", 0.9845, 0.4892, 0.6458], ["O", 0.2796, 0.9847, 0.7063], ["O", 0.4415, 0.6378, 0.9041], ["Ta", 0.0332, 0.1863, 0.6739], ["O", 0.2415, 0.3165, 0.6888], ["La", 0.7621, 0.9951, 0.9244], ["Ta", 0.3782, 0.7435, 0.7741], ["O", 0.4917, 0.5139, 0.6473], ["O", 0.1759, 0.2736, 0.8544], ["O", 0.3806, 0.6276, 0.8328], ["O", 0.0145, 0.6751, 0.7266], ["N", 0.0038, 0.9981, 0.9615], ["O", 0.1561, 0.4869, 0.915], ["O", 0.8284, 0.2519, 0.9087], ["O", 0.9843, 0.474, 0.963], ["Ta", 0.0553, 0.6111, 0.8064], ["O", 0.0057, 0.0351, 0.647], ["O", 0.5116, 0.1801, 0.9017], ["N", 0.257, 0.8023, 0.8023], ["O", 0.5104, 0.997, 0.9622], ["O", 0.4844, 0.5126, 0.7056], ["O", 0.1579, 0.35, 0.6452], ["Ta", 0.8506, 0.6401, 0.8654], ["O", 0.7076, 0.4238, 0.8259], ["O", 0.7534, 0.4593, 0.8844], ["O", 0.4826, 0.504, 0.9631], ["La", 0.9797, 0.6576, 0.6765], ["N", 0.6674, 0.5471, 0.7573], ["Ta", 0.4582, 0.4434, 0.7466], ["La", 0.3641, 0.9711, 0.9244], ["O", 0.8425, 0.6804, 0.9628], ["O", 0.4295, 0.2602, 0.7206], ["La", 0.4215, 0.073, 0.7559], ["Ta", 0.7455, 0.2418, 0.678], ["Ta", 0.7621, 0.0835, 0.7894], ["O", 0.667, 0.3355, 0.9641], ["O", 0.8558, 0.1741, 0.9635], ["Ta", 0.0724, 0.0961, 0.7511], ["O", 0.693, 0.8289, 0.6464], ["N", 0.9514, 0.172, 0.7697], ["O", 0.2932, 0.8061, 0.8736], ["O", 0.8218, 0.4071, 0.7013], ["La", 0.2039, 0.3848, 0.8093], ["Ta", 0.4151, 0.7211, 0.8689], ["Ta", 0.1773, 0.1687, 0.9408], ["O", 0.2434, 0.3188, 0.7554], ["La", 0.9992, 0.4293, 0.7381], ["O", 0.7873, 0.153, 0.8268], ["Ta", 0.3258, 0.5229, 0.6774], ["Ta", 0.6948, 0.4081, 0.7855], ["N", 0.903, 0.5538, 0.7765], ["O", 0.6717, 0.3149, 0.6472], ["N", 0.0822, 0.0853, 0.7068], ["O", 0.6011, 0.1096, 0.7019], ["O", 0.5257, 0.0119, 0.6455], ["N", 0.0209, 0.7078, 0.8396]]}, "definitions": "The barrier for holes is the channel's valence edge less the insulator's, and that for electrons is the insulator's conduction edge less the channel's. By our own rule, the glass's valence edge passes over one filled level for every 20 anions, which in oxides usually puts it 0.2 to 0.7 eV under the highest, and with nitrogen can put it further. Its conduction edge passes over up to as many empty levels that are spread over fewer than ten atoms.", "run_times": ["r²SCAN and HSE06 on the channel's crystal (8 atoms): 8 s on 16 vCPUs (Intel Xeon).", "melt, quench and vibrations of the glass with PET-MAD, 6 runs (99 atoms): 1,516 to 1,708 s each on 4 vCPUs (AMD EPYC).", "r²SCAN relaxation of the glass in the DFT code, 6 runs (99 atoms): 224 to 492 s each on 16 vCPUs (AMD EPYC, Intel Xeon).", "levels of the glass in the DFT code, once with HSE06 and twice with dielectric-dependent PBE0, 6 runs (99 atoms): 242 to 679 s each on 16 vCPUs (AMD EPYC, Intel Xeon).", "melt and quench of the insulator on the channel with PET-MAD, 10 runs (269 atoms): 747 to 1,552 s each on 16 vCPUs (AMD EPYC, Intel Xeon).", "r²SCAN relaxation of the stack in the DFT code, 10 runs (365 atoms): 240 to 671 s each on 16 vCPUs (AMD EPYC, Intel Xeon)."]}